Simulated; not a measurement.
{"property": "core-level binding energies and their shifts (XPS)", "surface": "hydroxylated MgO(111), with 13.1 bridging OH per nm²", "species": "WF6 (tungsten hexafluoride), after a reaction on the surface. It is split into F5OW (with O from the slab, with no bond to the surface) and F (bonded to the surface's Mg). Within the adsorbate 1 W–F bond opened. Within the slab 3 Mg–O and 1 O–H bonds opened and 1 O–H bond formed.", "structure_from": "r²SCAN+rVV10 in our DFT code relaxed it, after a search with a learned potential. That search was for the whole adsorbate and met this product on the way, so other products may lie lower, and the barrier to it wasn't calculated. In that functional it lies at -2.27 eV from the clean slab and the free adsorbate.", "series": ["Core levels of the products of the adsorption of WF6 on hydroxylated crystalline oxides, changing the oxide"], "slab": "The slab was cut from the bulk crystal, with 3 layers of Mg, of which the lowest is held. Both its outer planes are of OH. Here its cell has 24 H, 48 O, 36 Mg, W and 6 F in all, on 0.91 nm², which makes 1.09 of the added species per nm².", "definition": "A binding energy is the energy that takes one electron out of that atom's core shell, with the other electrons relaxed and the nuclei held, as in the main line of an X-ray photoelectron spectrum (XPS). It counts from the clean face's vacuum level, with the substrate's own lines held where they are on the clean face, as spectra are aligned in practice. A measured spectrum counts from the sample's Fermi level, and so lies several eV lower, so it's the distances between the lines here, the substrate's included, that compare with one. A shift is this line less the other, so that a positive one is a higher binding energy. Its initial-state part is the change in the depth of the shell's Kohn–Sham level without a hole, and its final-state part is the rest, which is negative where the hole is better screened. Satellites, multiplets and vibrations are left out.", "method": "Plane-wave PAW DFT in VASP 6.6.1, in r²SCAN, HSE06 and PBEsol, all on that one structure, with a cutoff of 450 eV, real-space projectors, Gaussian smearing of 0.05 eV, the Γ point, and the Coulomb kernel cut off across the vacuum. The PAW files are H, O, Mg_GW, W_sv_GW and F. Each energy is the difference of two self-consistent total energies, with and without the hole (ΔSCF). The hole is spherical and has no spin, and the rest of the core is frozen. The runs have no spin. The electron leaves the slab. Our own classical correction turns the thin slab, with a hole in every cell, into a thick solid with one hole. It treats the hole as a charge in a layered dielectric (after Komsa and Pasquarello, Phys. Rev. Lett. 110, 095505, 2013), whose permittivity is the slab's own answer to a field in r²SCAN. With a hole the bands' fillings are held, with few or no empty bands, so VASP's warnings of too few bands and of their order are expected. The energy is minimised until a step gains under 3 meV, or for at most 16 steps (twice, if those still gain over 30), in PBEsol from the ground state's orbitals, and then in each other functional from the last one's. That aims at the state which grows out of the ground state, though where the hole pulls an empty level down, electrons can drift into it. Charges are Bader's, from critic2, and count the hole's own. They're only a rough guide to a shift, since a hole makes its atom's basin swell, and the border between two atoms of one element moves easily. So a species' gain of Bader electrons overstates what the hole draws from the slab, most of all where its atom is bonded to the surface. A bond here is a distance within about 0.4 Å of the sum of two covalent radii.", "scale": "The calculation gives only differences, so each functional is made to match one measured line of each element, which no shift depends on: W 4f7/2 at 31.4 eV from the Fermi level in tungsten (as given by the X-Ray Data Booklet), with HSE06 made to match r²SCAN on a smaller cell of it; F 1s at 694.31 eV in HF gas (as given by Beach, 1985); Mg 2p3/2 at 49.5 eV from the Fermi level in magnesium (as given by the X-Ray Data Booklet), with HSE06 made to match r²SCAN on MgCp2 gas instead; O 1s at 539.9 eV in H2O gas (as given by Ozaki et al., 2016). ", "known_errors": "Our lab check was on OH, water and small molecules on oxides, half of them on TiO₂. r²SCAN missed 14 measured shifts between two lines of one element in one sample by 0.30 eV on average, or 11% of their mean size (HSE06 by 0.31 eV and PBEsol by 0.29 eV), and by 1.1 at most, and had the right sign in 14 of the 14 of 0.2 eV or more. It missed 4 distances between lines of unlike elements by 0.34 eV on average, or 0.16% (HSE06 by 0.26 eV and PBEsol by 0.53 eV), and by 0.5 at most. That met our own marks. It had no case like this one, with such a species on this sort of substrate, so these values' errors may be larger. A transition metal's own line in a compound is less sure: r²SCAN missed 6 measured shifts of Ti, Cr, Fe and Co between gases by 0.45 eV on average, or 18% (HSE06 by 0.30 eV). The scale of W and Mg is set in a metallic crystal, and carries over to other materials less well. On such scales r²SCAN's binding energies of gases were off from measurements by -0.1 to +0.1 eV for Sn, -1.2 to -0.3 eV for Ti, -1.1 to -0.3 eV for Cr, +0.3 to +0.4 eV for Fe and +0.2 to +0.9 eV for Co (at most 0.3%), and no other element was tested. A distance between such a line and another element's has that error too, and shifts between like compounds should be surer. On the molecules by which we chose the PAW files, r²SCAN's shifts differed on average from those of all-electron PySCF, whose whole core relaxes, by 0.07 eV for W (1%; 4 molecules; 0.03 eV in the final-state part alone), 0.03 eV for F (3%; 8 molecules; 0.01 eV in the final-state part alone), 0.29 eV for Mg (12%; 4 molecules; 0.07 eV in the final-state part alone) and 0.03 eV for O (2%; 8 molecules; 0.05 eV in the final-state part alone). In tests on a few insulators and semiconductors, a line moved by 0.03 eV on average and 0.16 at most with the holes twice as far apart, at the same coverage (21 holes, in PBEsol); by 0.03 eV on average and 0.10 at most with a thicker slab (9 holes, in PBEsol); by 0.01 eV on average and 0.08 at most with a finer k-mesh (15 holes, in PBEsol); by 0.03 eV on average and 0.13 at most with a cutoff of 600 eV and exact projectors (9 holes, in r²SCAN). Between our thin slabs of one compound, the distance of the substrate's own lines from each other varies by up to about 0.4 eV (0.7 in SrTiO₃). No shift of a surface species from a free molecule was checked against measurements, and such a one also has the error of the face's vacuum level. The lines are for this coverage, and include the field of the species in the other cells. In three PBEsol tests outside metals, a quarter of the coverage moved a line by 0.14 to 0.37 eV, or 14 to 27% of the species' change to the vacuum level. A line also depends on its structure: bonds 0.02 Å shorter moved one molecule's Hf 4f by 0.22 eV.", "substrate": {"about": "Its own lines are of a hole on one atom near the clean slab's middle, which is only 3 Å under its outermost atoms, moved by their initial-state shifts to the mean of that element's atoms there.", "binding_energy_eV": {"Mg 2p3/2": {"r²SCAN": 51.51, "HSE06": 51.55, "PBEsol": 51.35}, "O 1s": {"r²SCAN": 532.23, "HSE06": 532.09, "PBEsol": 532.36}}, "electronic_permittivity_in_the_slab's_middle_in_r²SCAN": 2.9, "change_of_the_vacuum_level_from_the_clean_face's_in_r²SCAN_eV": 3.3}, "lines": [{"line": "W 4f7/2", "atom": "W1", "which_is": "W in F5W, bonded to 5 F, and to O of the surface", "atoms_like_it_with_itself": 1, "bond_lengths_ang": {"F": [1.85, 1.86, 1.92, 1.92, 1.93], "surface O": [1.73]}, "height_over_the_clean_face's_outermost_heavy_atom_ang": 3.2, "rerun": "So r²SCAN and HSE06 were run again from r²SCAN's own ground state, which stops sooner, with less of that transfer, and those are the values here. Where a transfer is real, the first value may be the better one. PBEsol's correction for the images takes the new dipole too. At first r²SCAN gave 39.57 eV.", "doubt": "Its energy was slow to settle, probably as electrons drifted into a level that the hole pulls down. So every functional's value may include some or all of that transfer, and a measured line may be split, or lie higher. ", "binding_energy_eV": {"r²SCAN": 39.9, "HSE06": 40.26, "PBEsol": 39.35}, "shifts": [{"from": "free WF6's W bonded to 6 F", "eV": {"r²SCAN": -5.97, "HSE06": -6.19, "PBEsol": -5.83}, "initial-state_part_in_r²SCAN_eV": -4.86, "final-state_part_in_r²SCAN_eV": -1.11}], "in_r²SCAN": {"bader_charge_without_and_with_the_hole_e": [3.27, 3.16], "species'_gain_of_bader_electrons_with_the_hole": 0.39, "correction_for_the_hole's_images_already_included_eV": 3.65}}, {"line": "F 1s", "atom": "F2", "which_is": "F, bonded to 3 Mg of the surface", "atoms_like_it_with_itself": 1, "bond_lengths_ang": {"surface Mg": [1.96, 1.98, 1.99]}, "height_over_the_clean_face's_outermost_heavy_atom_ang": -0.1, "binding_energy_eV": {"r²SCAN": 687.59, "HSE06": 687.38, "PBEsol": 687.51}, "shifts": [{"from": "free WF6's F bonded to W", "eV": {"r²SCAN": -5.81, "HSE06": -6.07, "PBEsol": -5.83}, "initial-state_part_in_r²SCAN_eV": -5.49, "final-state_part_in_r²SCAN_eV": -0.32}], "in_r²SCAN": {"bader_charge_without_and_with_the_hole_e": [-0.88, -0.04], "species'_gain_of_bader_electrons_with_the_hole": 0.1, "correction_for_the_hole's_images_already_included_eV": 3.19}}, {"line": "F 1s", "atom": "F3", "which_is": "F in F5W, bonded to W", "atoms_like_it_with_itself": 5, "bond_lengths_ang": {"W": [1.92]}, "hydrogen_bonds": ["accepted from O, 1.95 Å from the H", "accepted from O, 2.06 Å from the H"], "height_over_the_clean_face's_outermost_heavy_atom_ang": 2.2, "binding_energy_eV": {"r²SCAN": 687.94, "HSE06": 687.87, "PBEsol": 687.97}, "shifts": [{"from": "free WF6's F bonded to W", "eV": {"r²SCAN": -5.46, "HSE06": -5.58, "PBEsol": -5.37}, "initial-state_part_in_r²SCAN_eV": -4.58, "final-state_part_in_r²SCAN_eV": -0.88}], "in_r²SCAN": {"bader_charge_without_and_with_the_hole_e": [-0.68, 0.01], "species'_gain_of_bader_electrons_with_the_hole": 0.15, "range_of_the_like_atoms'_initial-state_shifts_from_this_one_eV": [-0.23, 0.19], "correction_for_the_hole's_images_already_included_eV": 3.56}}, {"line": "Mg 2p3/2", "atom": "Mg4", "which_is": "surface Mg bonded to 5 O, and to F of the species", "atoms_like_it_with_itself": 2, "bond_lengths_ang": {"O": [2.01, 2.01, 2.09, 2.09, 2.12], "species F": [1.98]}, "height_over_the_clean_face's_outermost_heavy_atom_ang": -1.1, "binding_energy_eV": {"r²SCAN": 51.57, "HSE06": 51.63, "PBEsol": 51.39}, "shifts": [{"from": "the substrate's own line", "eV": {"r²SCAN": 0.05, "HSE06": 0.07, "PBEsol": 0.05}, "initial-state_part_in_r²SCAN_eV": -0.15, "final-state_part_in_r²SCAN_eV": 0.2}], "in_r²SCAN": {"bader_charge_without_and_with_the_hole_e": [1.67, 2.32], "correction_for_the_hole's_images_already_included_eV": 3.1}}, {"line": "Mg 2p3/2", "atom": "Mg5", "which_is": "surface Mg bonded to 5 O, and to F of the species", "atoms_like_it_with_itself": 1, "bond_lengths_ang": {"O": [1.99, 2.03, 2.06, 2.08, 2.16], "species F": [1.96]}, "height_over_the_clean_face's_outermost_heavy_atom_ang": -1.1, "binding_energy_eV": {"r²SCAN": 51.92, "HSE06": 51.98, "PBEsol": 51.72}, "shifts": [{"from": "the substrate's own line", "eV": {"r²SCAN": 0.4, "HSE06": 0.43, "PBEsol": 0.37}, "initial-state_part_in_r²SCAN_eV": 0.23, "final-state_part_in_r²SCAN_eV": 0.17}], "in_r²SCAN": {"bader_charge_without_and_with_the_hole_e": [1.67, 2.32], "correction_for_the_hole's_images_already_included_eV": 3.09}}, {"line": "O 1s", "atom": "O6", "which_is": "surface O bonded to W of the species", "atoms_like_it_with_itself": 1, "bond_lengths_ang": {"species W": [1.73]}, "hydrogen_bonds": ["accepted from O, 1.62 Å from the H"], "height_over_the_clean_face's_outermost_heavy_atom_ang": 2.6, "binding_energy_eV": {"r²SCAN": 534.24, "HSE06": 534.27, "PBEsol": 534.3}, "shifts": [{"from": "the substrate's own line", "eV": {"r²SCAN": 2.01, "HSE06": 2.19, "PBEsol": 1.93}, "initial-state_part_in_r²SCAN_eV": 2.35, "final-state_part_in_r²SCAN_eV": -0.34}], "in_r²SCAN": {"bader_charge_without_and_with_the_hole_e": [-0.93, -0.58], "correction_for_the_hole's_images_already_included_eV": 3.65}}, {"line": "O 1s", "atom": "O7", "which_is": "surface O bonded to 2 H and 3 Mg", "atoms_like_it_with_itself": 1, "bond_lengths_ang": {"H": [0.99, 1.01], "Mg": [2.16, 2.32, 2.35]}, "hydrogen_bonds": ["donated to O, 1.92 Å from the H", "donated to O, 1.62 Å from the H"], "height_over_the_clean_face's_outermost_heavy_atom_ang": 0.3, "binding_energy_eV": {"r²SCAN": 536.44, "HSE06": 536.37, "PBEsol": 536.29}, "shifts": [{"from": "the substrate's own line", "eV": {"r²SCAN": 4.21, "HSE06": 4.28, "PBEsol": 3.92}, "initial-state_part_in_r²SCAN_eV": 3.28, "final-state_part_in_r²SCAN_eV": 0.93}], "in_r²SCAN": {"bader_charge_without_and_with_the_hole_e": [-1.47, -0.93], "correction_for_the_hole's_images_already_included_eV": 3.27}}], "agreement_of_the_functionals": {"shifts_whose_sign_they_agree_on": 6, "shifts_whose_sign_they_disagree_on": 0, "other_shifts_within_0.1_eV_of_zero_in_one_or_more": 1, "their_mean_span": "0.22 eV, or 6% of the shifts' mean size"}, "clean_face's_top_atoms'_binding_energies_in_r²SCAN_eV": ["O bonded to H and 3 Mg, 0.0 Å deep: 534.41", "Mg bonded to 6 O, 1.1 Å deep: 51.65", "O bonded to 6 Mg, 2.3 Å deep: 532.23"], "structure": {"about": "In Å, with z along the outward normal. The atoms with lines are numbered, and the rest of the species and the slab's nearest atoms follow.", "cell_ang": [[10.276, 0.0, 0.0], [-5.138, 8.899, 0.0], [0.0, 0.0, 23.0]], "atoms": ["W1 0.00 0.00 0.00", "F2 0.09 0.18 -3.30", "F3 -0.72 1.47 -1.01", "Mg4 0.96 -1.29 -4.29", "Mg5 -1.58 0.24 -4.33", "O6 -1.31 -0.96 -0.59", "O7 -2.48 -1.12 -2.90", "F 1.56 1.09 -0.26", "F 0.65 -1.00 1.42", "F 1.15 -1.18 -1.01", "F -0.78 0.93 1.41", "H -3.19 -0.48 -2.65", "H -1.96 -1.20 -2.05", "H 2.44 -1.23 -2.30", "H -2.17 1.67 -2.29", "Mg 0.96 1.67 -4.28", "O -2.45 1.64 -3.21", "O 0.04 -2.70 -3.20", "O 2.67 -1.28 -3.23", "O -0.76 1.67 -5.52", "O -0.80 -1.29 -5.47", "H 0.04 2.92 -2.27", "O -3.34 0.16 -5.44", "O 1.79 -2.78 -5.49", "O 1.80 0.19 -5.51", "H 0.18 -2.58 -2.26", "H 2.48 1.58 -2.24", "Mg -4.27 -1.34 -4.36", "Mg -1.62 -2.81 -4.28", "O -4.94 0.13 -3.16", "O 0.08 3.11 -3.21", "Mg -2.49 1.68 -6.69", "Mg 0.09 0.19 -6.71", "Mg -1.63 3.16 -4.25", "Mg 2.65 -1.30 -6.70"]}, "run_times": ["the ground state of a slab in VASP, in PBEsol and then r²SCAN and then HSE06, with its answer to a field (115 atoms): 832 s on 16 vCPUs (AMD EPYC).", "a core hole of a slab in VASP, in PBEsol and then r²SCAN and then HSE06, 7 runs (115 atoms): 326 to 856 s each on 16 vCPUs (AMD EPYC, Intel Xeon).", "a core hole of a slab in VASP, in r²SCAN and then HSE06 (115 atoms): 695 s on 16 vCPUs (Intel Xeon)."]}